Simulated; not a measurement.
{"formula": "RbCuHfSe2S", "space_group": "Cmcm", "property": "relaxed structure and formation energy", "method": {"name": "r²SCAN", "program": "dft", "known_error": "On compounds other than oxides and halides in our tests, it missed measured formation enthalpies by 0.06 eV per atom and volumes by 1.6% on average. Its competing phases and elements may have used any of our builds. Put on one zero, their energies agreed within 0.13 meV per atom in nine of ten, but about one magnetic run in fifty ended in another state."}, "notes": ["A learned potential took the relaxation's first steps, and DFT finished it. No distortion of lower symmetry was looked for, except any that an order of spins or orbitals brings, so the crystal may be unstable against one.", "The values with spin–orbit coupling rest on a further run, with no atom moved. All the others leave it out.", "The hull is built from a list of measured and predicted phases of these elements, in the same method. Most of those were relaxed by a learned potential and then loosely by DFT, which in a few left the potential's cell as it was.", "In our tests the cohesive energies of 22 transition metals missed by 0.4 eV per atom on average, and a compound carries its elements' errors in proportion.", "Our list of phases has no other structure of this formula, so none was compared.", "r²SCAN puts Cu's and Ag's filled d levels too high, so such a compound's gap is typically 0.6 to 1.1 eV too narrow, and can close."], "values": {"formation_energy_eV_per_atom": -1.364, "energy_above_hull_meV_per_atom": 0, "cohesive_energy_eV_per_atom": 4.53, "band_gap_eV": 0.77, "gap_is_direct": true, "least_direct_gap_eV": 0.77, "density_g_per_cm3": 5.97, "volume_Å3_per_atom": 24.01, "magnetic_order": "none", "formation_energy_with_spin_orbit_eV_per_atom": -1.361, "band_gap_with_spin_orbit_eV": 0.76, "least_direct_gap_with_spin_orbit_eV": 0.76, "dimensions_of_bonding": 3, "is_polar": false, "nearest_neighbours_Å": {"Cu–S": 2.32, "Cu–Se": 2.4, "Hf–S": 2.61, "Rb–S": 3.39}, "neighbours": {"Rb": "2 S at 3.39 Å and 6 Se (2 at 3.44 and 4 at 3.51 Å)", "Cu": "2 S at 2.32 Å, 2 Se at 2.40 Å and 4 Hf at 3.18 Å [CuS₂Se₂ tetrahedron]", "Hf": "2 S at 2.61 Å, 4 Se at 2.69 Å and 4 Cu at 3.18 Å [HfS₂Se₄ octahedron]", "Se": "1 Cu at 2.40 Å, 2 Hf at 2.69 Å and 3 Rb (1 at 3.44 and 2 at 3.51 Å)", "S": "2 Cu at 2.32 Å (112° apart), 2 Hf at 2.61 Å and 2 Rb at 3.39 Å"}, "shortest_distances_of_other_pairs_Å": {"Rb–Rb": 3.84, "Cu–Cu": 3.84, "Hf–Hf": 3.84, "Rb–Cu": 3.96}, "lowest_mixture_of_other_formulas": [{"formula": "RbCuHfSe3", "space_group": "P2_1/m", "share_of_atoms": 0.667, "formation_energy_eV_per_atom": -1.3, "structure_is_from": "Alexandria"}, {"formula": "RbCuHfS3", "space_group": "Cmcm", "share_of_atoms": 0.333, "formation_energy_eV_per_atom": -1.48, "structure_is_from": "Alexandria"}], "energy_above_that_mixture_meV_per_atom": -4}, "structure": {"cell": {"a": 3.844, "b": 15.109, "c": 9.923}, "sites": [["Rb", "4c", 0, 0.2626, 0.25], ["Cu", "4c", 0, 0.5333, 0.25], ["Hf", "4a", 0, 0, 0], ["Se", "8f", 0, 0.3791, 0.5478], ["S", "4c", 0, 0.9472, 0.25]], "relaxed_in": "r²SCAN", "before_relaxation": {"source": "a calculated one from the Open Quantum Materials Database", "space_group": "Cmcm", "cell": {"a": 3.86, "b": 15.335, "c": 9.919}, "sites": [["Rb", "4c", 0, 0.2603, 0.25], ["Cu", "4c", 0, 0.531, 0.25], ["Hf", "4a", 0, 0, 0], ["Se", "8f", 0, 0.3806, 0.5475], ["S", "4c", 0, 0.946, 0.25]]}}, "notes_on_the_results": {"notes": ["Through its 2 Se and 2 S, Cu shares edges with 4 Hf, and corners with 2 Cu (Cu–S–Cu 112°). Through its 4 Se and 2 S, Hf shares edges with 4 Cu and 2 Hf, and corners with 2 Hf (Hf–S–Hf 144°). That count leaves out Rb.", "The formation energy is relative to bcc Rb, fcc Cu, hcp Hf, trigonal Se and orthorhombic S₈.", "No moments survive from a start with parallel spins.", "The band gap is direct, at Γ."]}, "run_times": {"relaxation_and_ground_state": ["The learned potential PET-MAD, first guess at the structure, which DFT may not use (12 atoms): 11 s on 4 vCPUs (AMD EPYC).", "r²SCAN single point, 4 runs (12 atoms): from 13 s (40 k-points) to 21 s (160 k-points) on 4 vCPUs (AMD EPYC), summing to 67 s.", "r²SCAN relaxation (12 atoms, 81 k-points, 4 steps): 11 s on 16 vCPUs (AMD EPYC).", "r²SCAN single point with band energies (12 atoms, 80 k-points, bands at 99 k-points): 16 s on 16 vCPUs (AMD EPYC).", "r²SCAN single point with band energies (12 atoms, 80 k-points, bands at 8 k-points): 16 s on 4 vCPUs (AMD EPYC).", "r²SCAN+SOC single point with band energies (12 atoms, 40 k-points, bands at 9 k-points): 15 s on 16 vCPUs (AMD EPYC).", "Together these used 17 vCPU-minutes."]}}